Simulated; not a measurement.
{"formula": "La7GdO12", "space_group": "I2_12_12_1", "property": "surface energy and band edges", "of": {"face": "(1 0 1)", "terminations": ["LaO2, with La3O3 at 0.32 Å beneath it as cut", "La, with LaGdO6 at 0.25 Å beneath it as cut"]}, "method": {"name": "r²SCAN on a slab, with HSE06 for the band edges that are marked so", "program": "dft", "known_error": "Magnets with a gap are untested, and on ten faces of other crystals ionisation energies were on average 0.8 eV too low in r²SCAN and 0.4 eV off in HSE06, and up to 1.7 and 1.1 too low."}, "notes": ["The slab was started in the crystal's magnetic order, and no other was tried at the face.", "The band edges are the crystal's own, and leave out the face's states in the gap, which either side may hold.", "The moments are sizes, for each element's outermost atoms, however deep those lie. Each is within a sphere whose radius is about 0.4 of its atom's shortest bond, so a change in that bond at the face changes the value by that alone.", "The cut breaks 12.2 La–O (2.40 to 2.50 Å) and 1.1 Gd–O (2.31 Å) bonds per nm², for the two new faces together.", "The slab's two sides differ, so its energy and stress are their means, and any pair of numbers is in the order of the terminations.", "The slab's atoms weren't shaken in DFT, so any distortion that orders the orbitals at the face may have been missed. In our tests with a U on six faces whose ions have a choice of orbitals, shaking lowered two surface energies, by 12 and 23%.", "The slab is bare and stoichiometric. A learned potential (PET-OMat, with Tb for Gd) chose its cut and starting positions, from which r²SCAN relaxed it, with its middle held. A reconstruction may have been missed.", "The remaining notes are on the crystal's structure and ground state.", "The gap in r²SCAN is typically 20 to 30% too narrow, by our tests.", "r²SCAN can choose the wrong magnetic order, or give one to a crystal that really has none."], "caution": "Some of these results are doubtful; see the notes after them.", "structure": {"cell": {"a": 11.294, "b": 11.302, "c": 11.319}, "sites": [["La", "4a", 0.2208, 0, 0.25], ["La", "4a", 0.724, 0, 0.25], ["La", "4b", 0.25, 0.7783, 0], ["La", "4c", 0, 0.25, 0.2186], ["La", "4c", 0, 0.25, 0.7234], ["La", "8d", 0.0011, 0.0038, 0.9975], ["Gd", "4b", 0.25, 0.2811, 0], ["O", "8d", 0.1006, 0.1375, 0.3713], ["O", "8d", 0.108, 0.3556, 0.8741], ["O", "8d", 0.1284, 0.1019, 0.6405], ["O", "8d", 0.129, 0.3973, 0.1356], ["O", "8d", 0.1391, 0.3725, 0.6027], ["O", "8d", 0.1442, 0.1335, 0.0978]], "relaxed_in": "r²SCAN", "starting_structure": "a guess, made by putting other elements into another crystal's structure, and relaxing or resizing it with learned potentials", "slab": {"atoms": 120, "thickness_A": 24.0, "surface_cell": {"a": 9.79, "b": 9.79, "gamma": 70.5}}}, "values": {"mean_surface_energy_J_per_m2": 0.95, "ionisation_energy_eV": [4.46, 4.49], "electron_affinity_eV": [0.53, 0.56], "ionisation_energy_hse06_eV": [5.11, 5.14], "electron_affinity_hse06_eV": [0.11, 0.14], "filled_surface_states_above_valence_top_eV": 0.31, "empty_surface_states_below_conduction_bottom_eV": 0.43, "mean_tensile_surface_stress_averaged_over_directions_N_per_m": 0.2, "outer_atoms_move_out_from_slab_middle_A": [{"O": -0.11, "La": -0.17}, {"La": -0.14}], "moment_within_spheres_of_topmost_atoms_μB": [{"Gd": 6.85}, {"Gd": 6.81}], "their_moment_within_spheres_in_the_crystal_μB": [{"Gd": 6.86}, {"Gd": 6.86}]}, "ground_state": {"method": "r²SCAN", "program": "dft", "energy_above_hull_meV_per_atom": 8, "magnetic_order": "ferromagnetic", "kind_of_order_is_decided_in_this_method": false}, "notes_on_the_results": {"notes": ["The lowest of the face's empty states lies only 0.96 eV under the lower of the two vacuum levels. If it's on that side, it may reach well outside the face.", "Another cut of this face gives 0.94 J/m², as the mean of its two sides.", "The remaining notes are on the crystal's structure and ground state.", "The magnetic order is undecided, since the lowest states are too close to rank with confidence."]}, "run_times": {"this_property": ["The learned potential PET-OMat, first guess at the structure, which DFT may not use (40 atoms): 11 s on 4 vCPUs (AMD EPYC).", "The learned potential PET-OMat, screening and relaxations of candidate slabs, 4 runs: from 1.7 min (at most 96 atoms, 1 face) to 5.7 min (at most 200 atoms, 7 faces) on 16 vCPUs, summing to 12 min.", "r²SCAN single point, 23 runs (spin-polarised): from 37 s (40 atoms, 32 k-points) to 12 min (240 atoms, 4 k-points, cell with vacuum) on 16 vCPUs (AMD EPYC), summing to 92 min.", "r²SCAN relaxation in a fixed cell, 2 runs (4 k-points, spin-polarised, cell with vacuum): 6.9 min (160 atoms, 5 steps) and 11 min (240 atoms, 6 steps) on 32 vCPUs (AMD EPYC).", "r²SCAN relaxation in a fixed cell, 8 runs (4 k-points, spin-polarised, cell with vacuum): from 1.8 min (80 atoms, 4 steps) to 5.8 min (120 atoms, 8 steps) on 16 vCPUs (AMD EPYC), summing to 27 min.", "r²SCAN single point with band energies (240 atoms, 4 k-points, bands at 14 k-points, spin-polarised, cell with vacuum): 26 min on 32 vCPUs (AMD EPYC).", "r²SCAN single point with band energies (40 atoms, 2×2×2 k-mesh, bands at 1 k-point, spin-polarised): 51 s on 4 vCPUs (Intel Xeon).", "r²SCAN single point with band energies, 5 runs (spin-polarised): from 23 s (40 atoms, 16 k-points, bands at 1 k-point) to 11 min (120 atoms, 9 k-points, bands at 14 k-points, cell with vacuum) on 16 vCPUs (AMD EPYC), summing to 40 min.", "HSE06 single point with band energies (40 atoms, 2×2×2 k-mesh, bands at 1 k-point, spin-polarised): 46 s on 32 vCPUs (AMD EPYC).", "HSE06 single point, 5 runs (spin-polarised, cell with vacuum): from 6.3 min (80 atoms, 4 k-points) to 9.0 min (160 atoms, 1 k-point) on 16 vCPUs (AMD EPYC), summing to 37 min.", "Together these used 79 vCPU-hours.", "These runs were for 5 cuts of its faces together."]}}